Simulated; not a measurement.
{"formula": "Sr3Pd3Zn", "space_group": "Cmcm", "property": "relaxed structure and formation energy", "method": {"name": "r²SCAN", "program": "dft", "known_error": "On alloys and other crystals with few anions or none in our tests, it missed measured formation enthalpies by 0.05 eV per atom and volumes by 1.5% on average. Its competing phases and elements may have used any of our builds. Put on one zero, their energies agreed within 0.13 meV per atom in nine of ten, but about one magnetic run in fifty ended in another state."}, "notes": ["A learned potential took the relaxation's first steps, and DFT finished it. No distortion of lower symmetry was looked for, except any that an order of spins or orbitals brings, so the crystal may be unstable against one.", "The hull is built from a list of measured and predicted phases of these elements, in the same method. Most of those were relaxed by a learned potential and then loosely by DFT, which in a few left the potential's cell as it was.", "In our tests the cohesive energies of 22 transition metals missed by 0.4 eV per atom on average, and a compound carries its elements' errors in proportion.", "The states at the Fermi level are averaged over about 0.1 eV.", "A label such as Sr1 counts that element's sites, in the structure's order.", "The formation energy is relative to fcc Sr (ferromagnetic in r²SCAN, unlike the real metal; the moments lower that metal by about 8 meV per Sr atom), fcc Pd (ferromagnetic in r²SCAN, unlike the real metal; the moments lower that metal by about 10 meV per Pd atom) and hcp Zn."], "caution": "Some of these results are doubtful; see the notes after them.", "structure": {"cell": {"a": 4.373, "b": 11.117, "c": 14.421}, "sites": [["Sr", "4c", 0, 0.0061, 0.25], ["Sr", "8f", 0, 0.2848, 0.1045], ["Pd", "4c", 0, 0.7028, 0.25], ["Pd", "8f", 0, 0.4289, 0.5824], ["Zn", "4a", 0, 0, 0]], "relaxed_in": "r²SCAN", "before_relaxation": {"source": "a guess, made by putting other elements into another crystal's structure, and relaxing or resizing it with learned potentials", "space_group": "Cmcm", "cell": {"a": 4.339, "b": 11.087, "c": 14.518}, "sites": [["Sr", "4c", 0, 0.0082, 0.25], ["Sr", "8f", 0, 0.2856, 0.1049], ["Pd", "4c", 0, 0.7052, 0.25], ["Pd", "8f", 0, 0.4285, 0.5825], ["Zn", "4a", 0, 0, 0]]}}, "values": {"formation_energy_eV_per_atom": -0.607, "energy_above_hull_meV_per_atom": 0, "cohesive_energy_eV_per_atom": 3.34, "band_gap_eV": 0.0, "states_at_fermi_level_per_eV_per_atom": 0.42, "unenhanced_sommerfeld_coefficient_mJ_per_K2_per_mol_of_atoms": 0.99, "density_g_per_cm3": 6.13, "volume_Å3_per_atom": 25.04, "magnetic_order": "none", "dimensions_of_bonding": 3, "is_polar": false, "nearest_neighbours_Å": {"Pd–Zn": 2.61, "Pd–Pd": 2.83, "Sr–Pd": 3.09}, "neighbours": {"Sr1": "7 Pd (2 at 3.09, 4 at 3.34 and 1 at 3.37 Å), 2 Zn at 3.61 Å and 6 Sr (2 at 3.74 and 4 at 3.90 Å)", "Sr2": "6 Pd at 3.13 to 3.25 Å, 3 Zn (1 at 3.51 and 2 at 3.57 Å) and 5 Sr (1 at 3.74, 2 at 3.80 and 2 at 3.90 Å)", "Pd1": "2 Pd at 2.83 Å and 7 Sr (2 at 3.09, 4 at 3.17 and 1 at 3.37 Å)", "Pd2": "2 Zn at 2.61 Å, 2 Pd at 2.83 and 2.85 Å and 6 Sr at 3.13 to 3.34 Å", "Zn": "4 Pd at 2.61 Å and 8 Sr (2 at 3.51, 4 at 3.57 and 2 at 3.61 Å) [icosahedron]"}, "lowest_mixture_of_other_formulas": [{"formula": "Sr2Pd2Zn", "space_group": "Immm", "share_of_atoms": 0.714, "formation_energy_eV_per_atom": -0.606, "structure_is_from": "OQMD"}, {"formula": "SrPd", "space_group": "Cmcm", "share_of_atoms": 0.286, "formation_energy_eV_per_atom": -0.606, "structure_is_from": "the Materials Project"}], "energy_above_that_mixture_meV_per_atom": -1}, "notes_on_the_results": {"notes": ["Learned potentials relaxed some other structures of this formula and put them higher, and DFT didn't calculate them, so one may still be lower. The nearest is in space group C2/m, and is estimated to lie about 20 meV per atom higher.", "The relaxed crystal is itself among the listed phases, one built by analogy with a form of Sr₃Pd₃Ag.", "No lower state came from starting with parallel spins."]}, "run_times": {"relaxation_and_ground_state": ["The learned potential PET-MAD, first guess at the structure, which DFT may not use (14 atoms): 17 s on 4 vCPUs (AMD EPYC).", "r²SCAN single point, 2 runs (14 atoms): 16 s (96 k-points, light settings) and 22 s (24 k-points, spin-polarised) on 4 vCPUs (AMD EPYC).", "r²SCAN single point, 3 runs (14 atoms): from 11 s (96 k-points, spin-polarised, light settings) to 23 s (288 k-points) on 16 vCPUs (AMD EPYC), summing to 46 s.", "r²SCAN relaxation, 2 runs (14 atoms, 4 steps): 14 s (120 k-points) and 23 s (288 k-points) on 16 vCPUs (AMD EPYC).", "r²SCAN single point with band energies (14 atoms, 180 k-points, bands at 150 k-points): 28 s on 16 vCPUs (AMD EPYC).", "Together these used 33 vCPU-minutes."]}}